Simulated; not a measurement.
{"pair": "Ti–Re", "atomic_numbers": [22, 75], "series": ["Short-range repulsion between Ti and another atom", "Short-range repulsion between Re and another atom"], "about": "The energy of two neutral atoms as they're pushed together, over that of the separate atoms in the same method. It sets how an ion scatters and slows in plasma etching, sputtering and implantation. Each value is that of the lowest electronic state found with the nuclei at rest. A real collision can be too fast to stay in that state, and can eject electrons, and in a solid the neighbours change the last few eV.", "method": "All-electron calculations in PySCF, spin-unrestricted, with scalar relativity (spin-free X2C), Gaussian nuclei, density fitting and no spin–orbit coupling. The basis is Dyall's uncontracted all-electron triple-zeta one, to which we added even-tempered diffuse functions, and d and f functions in its gaps. It has no counterpoise correction. Of the functionals, r²SCAN is the main one, and only ωB97M-V has a term for dispersion.", "search": "At each distance r²SCAN searched the spins and the numbers of filled σ, π, δ and φ orbitals, in the like double-zeta basis, with real orbitals and the symmetry C2v. It moved one electron at a time, tried the neighbouring distances' configurations and orbitals, and tried opposite spins on the two atoms. The other methods ranked up to twelve of its configurations within 2 eV of its lowest, in that basis. Its own lowest few and each of theirs were then run in the triple-zeta basis, where each method gives its lowest. They all start from r²SCAN's orbitals, so they can miss a state that it puts higher or lacks, as where Hartree–Fock would part the two spins further, or slide into another of the same symmetry. No solution's stability was tested, so one may be a saddle point, and too high. For each free atom, up to eight within 2 eV were run in every method. A d-block atom was also run from every high-spin filling of its s and d orbitals, and of their hybrids. Under about 100 eV, Hartree–Fock then made a like search of its own for the pair, and gives the lower of its two results. MP2 and CCSD(T) weren't run on that search's states.", "correlated_methods": "CCSD(T) is unrestricted MP2 in the triple-zeta basis, plus the difference between CCSD(T) and MP2 in the double-zeta one, without its highest empty orbitals. For the pair it's the lowest over the configurations that are lowest in r²SCAN, ωB97M-V or MP2. A run with an amplitude over 0.6 has broken down, and isn't counted, for the pair or for an atom. CCSD(T) also needs the same Hartree–Fock determinant in both bases. So under 100 eV it isn't given where a jump in the difference between their MP2 correlation energies suggests otherwise, as at about 0.2% of points. MP2 and CCSD(T) correlate the outer 41 of the 97 electrons, and are given only at distances where a gap still lies between those and the rest. In MP2 tests of four heavy pairs that freeze shallow shells, that raised the repulsion by up to 4% at 20 to 110 eV, and by up to 16% at a few eV.", "formulas": "ZBL, Kr–C and Molière aren't calculations of this pair. They're the general screened Coulomb formulas that simulators of sputtering and implantation use, with the last two on Firsov's screening length, as in SDTrimSP's manual (Mutzke et al., report IPP 2019-02).", "numerical_checks": "A sample of 89 pairs was searched again, about twice as widely. Atoms with open d shells are the hardest to search, and there is one such atom in 39 of those pairs, and two in 14. Of the sample's 1845 distances, the second search was over 0.05 eV lower at 5 (at worst by 0.08 eV, for Mg–La at 2.2 Å, or 4% of its energy of 2.11 eV), and the first at 4 (at worst by 0.12 eV, for Br–Zr at 2 Å, or 7.1% of its energy of -1.67 eV). At 24 test geometries of 12 pairs, a much finer grid, exact integrals on the same density, and dropping fewer nearly dependent functions each moved r²SCAN's repulsion by at most 0.004 eV, and at most 0.7%.", "lab_check": "This sort of pair hasn't been checked against measurements, which we have only for pairs of noble gases. Pairs of noble gases missed our check against 26 curves of 14 pairs, which were fitted to the scattering of fast beams between 1954 and 1974, and mostly come from one review (Leonas, Sov. Phys. Usp. 15, 266 (1973)). At the middles of those curves, from 0.4 to 78 eV, r²SCAN's closest approach is off by a mean 5.4% (the mark was 5%, the signed mean is +3.7% and the worst 13%), CCSD(T)'s by 5.4% and the ZBL formula's by 9.7%. In its changes between pairs, of a mean 0.61 Å, r²SCAN is off by 21% (the mark was a third), with the right sign in 219 of the 222 over 0.1 Å.", "doubts": ["CCSD(T) puts the free Ti atom's configuration that is lowest in r²SCAN 0.9 eV over another. So the two methods' curves end in unlike atoms, and r²SCAN's last few eV are less sure, as are the formulas' errors against them.", "All the methods lack spin–orbit coupling, which is strong in Re. In rough tests of six pairs with W, Pt, Pb or Bi (smeared r²SCAN without spin, in the double-zeta basis), it raised the repulsion by 8 to 48% at 2 to 5 eV, and moved it by up to 5% near 35 eV, and by at most 0.6% over 200 eV. So the last few eV are probably too low, and the free atom's spin needn't be the real one's.", "Some of these results are doubtful; see the notes after them."], "free_atoms_in_r²SCAN": {"Ti": {"spin": 4, "highest_filled_level_eV": -2.77, "spin_in_other_methods": {"PBE0": 2, "ωB97M-V": 2, "Hartree–Fock": 2, "MP2": 2, "CCSD(T)": 2}}, "Re": {"spin": 5, "highest_filled_level_eV": -4.91}}, "energies_eV": [{"distance_Å": 0.3, "r²SCAN": 9247.4, "LDA": 9228.4, "PBE0": 9242.9, "ωB97M-V": 9247.7, "Hartree–Fock": 9252.1, "ZBL": 10071.6, "Kr–C": 9361.6, "Molière": 9979.8}, {"distance_Å": 0.35, "r²SCAN": 6175.2, "LDA": 6158.4, "PBE0": 6171.6, "ωB97M-V": 6175.6, "Hartree–Fock": 6181.1, "ZBL": 6745.7, "Kr–C": 6246.5, "Molière": 6971.3}, {"distance_Å": 0.4, "r²SCAN": 4218.7, "LDA": 4204.6, "PBE0": 4216.0, "ωB97M-V": 4219.1, "Hartree–Fock": 4224.5, "MP2": 4216.0, "CCSD(T)": 4218.5, "ZBL": 4676.4, "Kr–C": 4304.4, "Molière": 5020.7}, {"distance_Å": 0.45, "r²SCAN": 2946.4, "LDA": 2934.7, "PBE0": 2944.8, "ωB97M-V": 2947.2, "Hartree–Fock": 2953.1, "MP2": 2942.1, "CCSD(T)": 2945.6, "ZBL": 3332.4, "Kr–C": 3044.4, "Molière": 3695.3}, {"distance_Å": 0.5, "r²SCAN": 2111.3, "LDA": 2101.2, "PBE0": 2110.1, "ωB97M-V": 2112.1, "Hartree–Fock": 2117.5, "MP2": 2106.8, "CCSD(T)": 2110.3, "ZBL": 2428.5, "Kr–C": 2200.2, "Molière": 2763.5}, {"distance_Å": 0.6, "r²SCAN": 1153.4, "LDA": 1145.3, "PBE0": 1152.9, "ωB97M-V": 1154.8, "Hartree–Fock": 1161.0, "MP2": 1149.4, "CCSD(T)": 1153.3, "ZBL": 1359.0, "Kr–C": 1210.3, "Molière": 1598.7}, {"distance_Å": 0.7, "r²SCAN": 652.1, "LDA": 645.2, "PBE0": 652.1, "ωB97M-V": 653.7, "Hartree–Fock": 661.5, "MP2": 647.8, "CCSD(T)": 652.5, "ZBL": 801.5, "Kr–C": 701.9, "Molière": 954.2}, {"distance_Å": 0.8, "r²SCAN": 370.6, "LDA": 365.0, "PBE0": 370.8, "ωB97M-V": 372.2, "Hartree–Fock": 379.7, "MP2": 366.7, "CCSD(T)": 371.1, "ZBL": 491.5, "Kr–C": 423.1, "Molière": 582.0}, {"distance_Å": 0.9, "r²SCAN": 214.0, "LDA": 209.3, "PBE0": 214.2, "ωB97M-V": 215.4, "Hartree–Fock": 222.6, "MP2": 210.5, "CCSD(T)": 214.7, "ZBL": 310.8, "Kr–C": 262.5, "Molière": 360.7}, {"distance_Å": 1.0, "r²SCAN": 125.2, "LDA": 121.1, "PBE0": 125.5, "ωB97M-V": 126.7, "Hartree–Fock": 133.8, "MP2": 122.1, "CCSD(T)": 126.1, "ZBL": 201.5, "Kr–C": 166.3, "Molière": 226.4}, {"distance_Å": 1.1, "r²SCAN": 73.07, "LDA": 69.22, "PBE0": 73.38, "ωB97M-V": 74.52, "Hartree–Fock": 81.76, "MP2": 70.0, "CCSD(T)": 74.07, "ZBL": 133.6, "Kr–C": 107.0, "Molière": 143.5}, {"distance_Å": 1.2, "r²SCAN": 41.39, "LDA": 37.71, "PBE0": 41.73, "ωB97M-V": 42.86, "Hartree–Fock": 50.26, "MP2": 38.2, "CCSD(T)": 42.38, "ZBL": 90.33, "Kr–C": 69.73, "Molière": 91.76}, {"distance_Å": 1.3, "r²SCAN": 21.98, "LDA": 18.44, "PBE0": 22.38, "ωB97M-V": 23.5, "Hartree–Fock": 31.05, "MP2": 18.55, "CCSD(T)": 22.89, "ZBL": 62.16, "Kr–C": 45.87, "Molière": 59.07}, {"distance_Å": 1.4, "r²SCAN": 10.33, "LDA": 6.903, "PBE0": 10.82, "ωB97M-V": 11.95, "Hartree–Fock": 19.65, "MP2": 6.591, "CCSD(T)": 11.14, "ZBL": 43.48, "Kr–C": 30.4, "Molière": 38.26}, {"distance_Å": 1.5, "r²SCAN": 3.656, "LDA": 0.318, "PBE0": 4.247, "ωB97M-V": 5.398, "Hartree–Fock": 13.26, "MP2": -0.405, "CCSD(T)": 4.368, "ZBL": 30.87, "Kr–C": 20.28, "Molière": 24.9}, {"distance_Å": 1.6, "r²SCAN": 0.11, "LDA": -3.158, "PBE0": 0.8, "ωB97M-V": 1.998, "Hartree–Fock": 9.362, "MP2": -2.363, "ZBL": 22.21, "Kr–C": 13.6, "Molière": 16.28}, {"distance_Å": 1.8, "r²SCAN": -2.831, "LDA": -5.8, "PBE0": -2.03, "ωB97M-V": -0.728, "Hartree–Fock": 5.014, "MP2": -5.261, "CCSD(T)": -2.107, "ZBL": 11.92, "Kr–C": 6.188, "Molière": 7.039}, {"distance_Å": 2.0, "r²SCAN": -3.271, "LDA": -5.971, "PBE0": -2.52, "ωB97M-V": -1.238, "Hartree–Fock": 3.006, "MP2": -4.281, "CCSD(T)": -2.183, "ZBL": 6.649, "Kr–C": 2.854, "Molière": 3.082}], "closest_approach": {"about": "The turning point of a head-on collision with that energy in the centre-of-mass frame, by interpolating each method's energies.", "values": [{"energy_eV": 1, "distance_Å": {"r²SCAN": 1.568, "LDA": 1.486, "PBE0": 1.592, "ωB97M-V": 1.646, "MP2": 1.469, "CCSD(T)": 1.583, "ZBL": 2.721, "Kr–C": 2.275, "Molière": 2.276}, "formulas'_errors_in_%_of_r²SCAN's_distance": {"ZBL": 73.5, "Kr–C": 45.1, "Molière": 45.2}, "of_the_methods_but_Hartree–Fock": {"spread_in_%_of_r²SCAN's_distance": 11.3, "against_ZBL": "all stop the atoms closer together"}}, {"energy_eV": 3, "distance_Å": {"r²SCAN": 1.514, "LDA": 1.452, "PBE0": 1.529, "ωB97M-V": 1.563, "MP2": 1.44, "CCSD(T)": 1.531, "ZBL": 2.291, "Kr–C": 1.987, "Molière": 2.007}, "formulas'_errors_in_%_of_r²SCAN's_distance": {"ZBL": 51.3, "Kr–C": 31.2, "Molière": 32.5}, "of_the_methods_but_Hartree–Fock": {"spread_in_%_of_r²SCAN's_distance": 8.1, "against_ZBL": "all stop the atoms closer together"}}, {"energy_eV": 10, "distance_Å": {"r²SCAN": 1.404, "LDA": 1.367, "PBE0": 1.41, "ωB97M-V": 1.424, "Hartree–Fock": 1.58, "MP2": 1.366, "CCSD(T)": 1.413, "ZBL": 1.859, "Kr–C": 1.678, "Molière": 1.716}, "formulas'_errors_in_%_of_r²SCAN's_distance": {"ZBL": 32.4, "Kr–C": 19.5, "Molière": 22.2}, "of_the_methods_but_Hartree–Fock": {"spread_in_%_of_r²SCAN's_distance": 4.2, "against_ZBL": "all stop the atoms closer together"}}, {"energy_eV": 30, "distance_Å": {"r²SCAN": 1.252, "LDA": 1.234, "PBE0": 1.254, "ωB97M-V": 1.261, "Hartree–Fock": 1.307, "MP2": 1.236, "CCSD(T)": 1.258, "ZBL": 1.509, "Kr–C": 1.403, "Molière": 1.456}, "formulas'_errors_in_%_of_r²SCAN's_distance": {"ZBL": 20.4, "Kr–C": 12.0, "Molière": 16.3}, "of_the_methods_but_Hartree–Fock": {"spread_in_%_of_r²SCAN's_distance": 2.1, "against_ZBL": "all stop the atoms closer together"}}, {"energy_eV": 100, "distance_Å": {"r²SCAN": 1.042, "LDA": 1.035, "PBE0": 1.043, "ωB97M-V": 1.045, "Hartree–Fock": 1.059, "MP2": 1.036, "CCSD(T)": 1.044, "ZBL": 1.174, "Kr–C": 1.116, "Molière": 1.181}, "formulas'_errors_in_%_of_r²SCAN's_distance": {"ZBL": 12.6, "Kr–C": 7.1, "Molière": 13.3}, "of_the_methods_but_Hartree–Fock": {"spread_in_%_of_r²SCAN's_distance": 1.0, "against_ZBL": "all stop the atoms closer together"}}, {"energy_eV": 300, "distance_Å": {"r²SCAN": 0.838, "LDA": 0.835, "PBE0": 0.838, "ωB97M-V": 0.839, "Hartree–Fock": 0.844, "MP2": 0.836, "CCSD(T)": 0.839, "ZBL": 0.908, "Kr–C": 0.871, "Molière": 0.939}, "formulas'_errors_in_%_of_r²SCAN's_distance": {"ZBL": 8.3, "Kr–C": 4.0, "Molière": 12.1}, "of_the_methods_but_Hartree–Fock": {"spread_in_%_of_r²SCAN's_distance": 0.5, "against_ZBL": "all stop the atoms closer together"}}, {"energy_eV": 1000, "distance_Å": {"r²SCAN": 0.625, "LDA": 0.623, "PBE0": 0.625, "ωB97M-V": 0.625, "Hartree–Fock": 0.626, "MP2": 0.624, "CCSD(T)": 0.625, "ZBL": 0.657, "Kr–C": 0.634, "Molière": 0.691}, "formulas'_errors_in_%_of_r²SCAN's_distance": {"ZBL": 5.2, "Kr–C": 1.5, "Molière": 10.6}, "of_the_methods_but_Hartree–Fock": {"spread_in_%_of_r²SCAN's_distance": 0.3, "against_ZBL": "all stop the atoms closer together"}}, {"energy_eV": 3000, "distance_Å": {"r²SCAN": 0.4474, "LDA": 0.4468, "PBE0": 0.4473, "ωB97M-V": 0.4474, "Hartree–Fock": 0.4477, "MP2": 0.4472, "CCSD(T)": 0.4474, "ZBL": 0.4663, "Kr–C": 0.4522, "Molière": 0.4856}, "formulas'_errors_in_%_of_r²SCAN's_distance": {"ZBL": 4.2, "Kr–C": 1.1, "Molière": 8.5}, "of_the_methods_but_Hartree–Fock": {"spread_in_%_of_r²SCAN's_distance": 0.1, "against_ZBL": "all stop the atoms closer together"}}]}, "momentum_transfer_cross_section": {"about": "The classical scattering integral of 1 − cos θ over the impact area, at that energy in the centre-of-mass frame, by our own quadrature. A calculated curve counts only where it's positive, so the pair's attraction is left out. The nuclear stopping is the energy that the moving atom loses to one at rest, integrated over the impact area, and so is that area times half its loss in a head-on collision. It's for the elements' mean masses, and leaves out electronic stopping.", "values": [{"energy_eV": 100, "area_Å²": {"r²SCAN": 3.88, "LDA": 3.82, "PBE0": 3.88, "ωB97M-V": 3.89, "MP2": 3.84, "CCSD(T)": 3.89, "ZBL": 5.03, "Kr–C": 4.5, "Molière": 4.97}, "formulas'_errors_in_%_of_r²SCAN's_area": {"ZBL": 29.7, "Kr–C": 16.1, "Molière": 28.2}, "nuclear_stopping": {"Ti on Re": {"energy_in_the_laboratory_eV": 126, "eV_Å²": {"r²SCAN": 159.0, "ZBL": 206.0}}, "Re on Ti": {"energy_in_the_laboratory_eV": 489, "eV_Å²": {"r²SCAN": 617.0, "ZBL": 800.0}}}}, {"energy_eV": 300, "area_Å²": {"r²SCAN": 2.58, "LDA": 2.56, "PBE0": 2.58, "ωB97M-V": 2.58, "MP2": 2.57, "CCSD(T)": 2.58, "ZBL": 3.08, "Kr–C": 2.83, "Molière": 3.24}, "formulas'_errors_in_%_of_r²SCAN's_area": {"ZBL": 19.3, "Kr–C": 9.6, "Molière": 25.6}, "nuclear_stopping": {"Ti on Re": {"energy_in_the_laboratory_eV": 377, "eV_Å²": {"r²SCAN": 317.0, "ZBL": 378.0}}, "Re on Ti": {"energy_in_the_laboratory_eV": 1467, "eV_Å²": {"r²SCAN": 1230.0, "ZBL": 1470.0}}}}, {"energy_eV": 1000, "area_Å²": {"r²SCAN": 1.5, "LDA": 1.49, "PBE0": 1.5, "ωB97M-V": 1.5, "MP2": 1.49, "CCSD(T)": 1.5, "ZBL": 1.67, "Kr–C": 1.55, "Molière": 1.84}, "formulas'_errors_in_%_of_r²SCAN's_area": {"ZBL": 11.8, "Kr–C": 4.0, "Molière": 22.9}, "nuclear_stopping": {"Ti on Re": {"energy_in_the_laboratory_eV": 1257, "eV_Å²": {"r²SCAN": 612.0, "ZBL": 684.0}}, "Re on Ti": {"energy_in_the_laboratory_eV": 4890, "eV_Å²": {"r²SCAN": 2380.0, "ZBL": 2660.0}}}}, {"energy_eV": 3000, "area_Å²": {"r²SCAN": 0.805, "LDA": 0.803, "PBE0": 0.805, "ωB97M-V": 0.805, "MP2": 0.805, "CCSD(T)": 0.805, "ZBL": 0.878, "Kr–C": 0.823, "Molière": 0.969}, "formulas'_errors_in_%_of_r²SCAN's_area": {"ZBL": 9.1, "Kr–C": 2.2, "Molière": 20.3}, "nuclear_stopping": {"Ti on Re": {"energy_in_the_laboratory_eV": 3771, "eV_Å²": {"r²SCAN": 988.0, "ZBL": 1080.0}}, "Re on Ti": {"energy_in_the_laboratory_eV": 14670, "eV_Å²": {"r²SCAN": 3840.0, "ZBL": 4190.0}}}}]}, "electronic_states": {"about": "In r²SCAN. The screening is the energy as a share of the bare nuclei's repulsion. The spin is the excess of electrons with one spin over those with the other, or 2S. Where S² is well over S(S + 1), the determinant mixes several spin states, and its spin needn't be the true ground state's. Other methods' spins are given where their lowest configuration's differs. A dipole is positive if the second atom's end is. The next configuration's energy is over the lowest's, and is given only where one that was run lies within 1 eV. It has to differ in its numbers of σ, π, δ or φ electrons, or of doubly filled orbitals.", "values": [{"distance_Å": 0.3, "screening": 0.117, "electrons": "35 σ, 42 π, 16 δ, 4 φ", "spin": 3, "S²": 3.77, "highest_filled_level_eV": -4.88, "dipole_D": -0.48, "next_configuration_eV": 0.78, "starts_tried": 14}, {"distance_Å": 0.35, "screening": 0.091, "electrons": "35 σ, 42 π, 16 δ, 4 φ", "spin": 3, "S²": 3.76, "highest_filled_level_eV": -4.04, "dipole_D": 0.51, "spin_in_other_methods": {"LDA": 1, "PBE0": 1, "ωB97M-V": 1, "Hartree–Fock": 1}, "next_configuration_eV": 0.13, "starts_tried": 18}, {"distance_Å": 0.4, "screening": 0.071, "electrons": "36 σ, 40 π, 17 δ, 4 φ", "spin": 1, "S²": 0.75, "highest_filled_level_eV": -4.85, "dipole_D": 1.22, "next_configuration_eV": 0.96, "starts_tried": 16}, {"distance_Å": 0.45, "screening": 0.0558, "electrons": "36 σ, 40 π, 17 δ, 4 φ", "spin": 1, "S²": 0.76, "highest_filled_level_eV": -2.53, "dipole_D": -1.62, "next_configuration_eV": 0.48, "starts_tried": 15}, {"distance_Å": 0.5, "screening": 0.0444, "electrons": "37 σ, 40 π, 16 δ, 4 φ", "spin": 1, "S²": 0.75, "highest_filled_level_eV": -2.38, "dipole_D": 3.08, "next_configuration_eV": 0.03, "starts_tried": 8}, {"distance_Å": 0.6, "screening": 0.0291, "electrons": "36 σ, 41 π, 16 δ, 4 φ", "spin": 1, "S²": 0.75, "highest_filled_level_eV": -1.97, "dipole_D": -1.0, "next_configuration_eV": 0.06, "starts_tried": 8}, {"distance_Å": 0.7, "screening": 0.0192, "electrons": "37 σ, 40 π, 16 δ, 4 φ", "spin": 1, "S²": 0.75, "highest_filled_level_eV": -2.4, "dipole_D": -1.41, "next_configuration_eV": 0.81, "starts_tried": 6}, {"distance_Å": 0.8, "screening": 0.0125, "electrons": "37 σ, 40 π, 16 δ, 4 φ", "spin": 1, "S²": 0.75, "highest_filled_level_eV": -2.96, "dipole_D": -1.85, "starts_tried": 6}, {"distance_Å": 0.9, "screening": 0.00811, "electrons": "37 σ, 40 π, 16 δ, 4 φ", "spin": 1, "S²": 0.75, "highest_filled_level_eV": -3.1, "dipole_D": -2.1, "starts_tried": 6}, {"distance_Å": 1.0, "screening": 0.00527, "electrons": "37 σ, 40 π, 16 δ, 4 φ", "spin": 1, "S²": 0.75, "highest_filled_level_eV": -3.1, "dipole_D": -2.64, "starts_tried": 6}, {"distance_Å": 1.1, "screening": 0.00338, "electrons": "37 σ, 40 π, 16 δ, 4 φ", "spin": 1, "S²": 0.75, "highest_filled_level_eV": -3.09, "dipole_D": -3.24, "starts_tried": 6}, {"distance_Å": 1.2, "screening": 0.00209, "electrons": "37 σ, 40 π, 16 δ, 4 φ", "spin": 1, "S²": 0.75, "highest_filled_level_eV": -3.13, "dipole_D": -3.68, "starts_tried": 9}, {"distance_Å": 1.3, "screening": 0.0012, "electrons": "37 σ, 40 π, 16 δ, 4 φ", "spin": 1, "S²": 0.75, "highest_filled_level_eV": -3.27, "dipole_D": -3.88, "starts_tried": 19}, {"distance_Å": 1.4, "screening": 0.000609, "electrons": "37 σ, 40 π, 16 δ, 4 φ", "spin": 1, "S²": 0.76, "highest_filled_level_eV": -3.51, "dipole_D": -3.87, "starts_tried": 24}, {"distance_Å": 1.5, "screening": 0.000231, "electrons": "37 σ, 40 π, 16 δ, 4 φ", "spin": 1, "S²": 0.76, "highest_filled_level_eV": -3.82, "dipole_D": -3.78, "starts_tried": 24}, {"distance_Å": 1.6, "screening": 7.41e-06, "electrons": "37 σ, 40 π, 16 δ, 4 φ", "spin": 1, "S²": 0.76, "highest_filled_level_eV": -3.73, "dipole_D": -3.7, "next_configuration_eV": 0.51, "starts_tried": 24}, {"distance_Å": 1.8, "screening": -0.000215, "electrons": "38 σ, 40 π, 15 δ, 4 φ", "spin": 1, "S²": 0.82, "highest_filled_level_eV": -4.1, "dipole_D": -3.19, "next_configuration_eV": 0.82, "starts_tried": 24}, {"distance_Å": 2.0, "screening": -0.000275, "electrons": "38 σ, 40 π, 15 δ, 4 φ", "spin": 1, "S²": 1.69, "highest_filled_level_eV": -3.46, "dipole_D": -3.15, "next_configuration_eV": 0.7, "starts_tried": 30}]}, "convergence_with_the_basis": [{"distance_Å": 0.45, "r²SCAN_eV": {"double_zeta": 2978.5, "triple_zeta": 2946.4, "quadruple_zeta": 2943.3}, "triple_over_quadruple_in_%": 0.1}, {"distance_Å": 0.8, "r²SCAN_eV": {"double_zeta": 380.0, "triple_zeta": 370.6, "quadruple_zeta": 369.0}, "triple_over_quadruple_in_%": 0.5}, {"distance_Å": 1.3, "r²SCAN_eV": {"double_zeta": 22.55, "triple_zeta": 21.98, "quadruple_zeta": 21.73}, "triple_over_quadruple_in_%": 1.2}, {"distance_Å": 1.5, "r²SCAN_eV": {"double_zeta": 3.9, "triple_zeta": 3.656, "quadruple_zeta": 3.582}, "triple_over_quadruple_in_%": 2.1}], "against_VASP": {"about": "How close VASP's PAW files can come. These are other runs than those above: r²SCAN without spin and with Fermi smearing of 0.3 eV, for the pair and its atoms, so that both codes treat spin and occupations alike. The values are free energies. VASP had its PBE-made files, a cubic box of 11 Å and the stated cutoff. Its error is against PySCF with all electrons, and includes those of its frozen cores, its overlapping spheres, its cutoff and its box, and that of PySCF's basis. The box's reached 3.5% in tests with Cs, at 3 eV. VASP's error is given as a percentage only where the all-electron repulsion is over 3 eV. A null is a run that didn't converge or finish, as VASP's may not where its spheres overlap far.", "values": [{"distance_Å": 1.0, "all_electrons_eV": 121.2, "VASP_eV": {"Ti and Re at 400 eV": 44.41, "Ti_pv and Re_pv at 400 eV": 164.3, "Ti_sv_GW and Re_sv_GW at 900 eV": 134.1}, "error_in_%": {"Ti and Re at 400 eV": -63.4, "Ti_pv and Re_pv at 400 eV": 35.6, "Ti_sv_GW and Re_sv_GW at 900 eV": 10.7}}, {"distance_Å": 1.1, "all_electrons_eV": 69.07, "VASP_eV": {"Ti and Re at 400 eV": 26.16, "Ti_pv and Re_pv at 400 eV": 98.15, "Ti_sv_GW and Re_sv_GW at 900 eV": 76.99}, "error_in_%": {"Ti and Re at 400 eV": -62.1, "Ti_pv and Re_pv at 400 eV": 42.1, "Ti_sv_GW and Re_sv_GW at 900 eV": 11.5}}, {"distance_Å": 1.2, "all_electrons_eV": 37.39, "VASP_eV": {"Ti and Re at 400 eV": 13.65, "Ti_pv and Re_pv at 400 eV": 55.48, "Ti_sv_GW and Re_sv_GW at 900 eV": 41.32}, "error_in_%": {"Ti and Re at 400 eV": -63.5, "Ti_pv and Re_pv at 400 eV": 48.4, "Ti_sv_GW and Re_sv_GW at 900 eV": 10.5}}, {"distance_Å": 1.3, "all_electrons_eV": 17.99, "VASP_eV": {"Ti and Re at 400 eV": 4.961, "Ti_pv and Re_pv at 400 eV": 28.7, "Ti_sv_GW and Re_sv_GW at 900 eV": 19.63}, "error_in_%": {"Ti and Re at 400 eV": -72.4, "Ti_pv and Re_pv at 400 eV": 59.5, "Ti_sv_GW and Re_sv_GW at 900 eV": 9.1}}, {"distance_Å": 1.4, "all_electrons_eV": 6.354, "VASP_eV": {"Ti and Re at 400 eV": -0.76, "Ti_pv and Re_pv at 400 eV": 12.39, "Ti_sv_GW and Re_sv_GW at 900 eV": 6.96}, "error_in_%": {"Ti and Re at 400 eV": -112.0, "Ti_pv and Re_pv at 400 eV": 94.9, "Ti_sv_GW and Re_sv_GW at 900 eV": 9.5}}, {"distance_Å": 1.5, "all_electrons_eV": -0.35, "VASP_eV": {"Ti and Re at 400 eV": -4.23, "Ti_pv and Re_pv at 400 eV": 2.947, "Ti_sv_GW and Re_sv_GW at 900 eV": -0.105}}, {"distance_Å": 1.6, "all_electrons_eV": -4.04, "VASP_eV": {"Ti and Re at 400 eV": -6.193, "Ti_pv and Re_pv at 400 eV": -2.207, "Ti_sv_GW and Re_sv_GW at 900 eV": -3.914}}, {"distance_Å": 1.8, "all_electrons_eV": -6.964, "VASP_eV": {"Ti and Re at 400 eV": -7.733, "Ti_pv and Re_pv at 400 eV": -6.349, "Ti_sv_GW and Re_sv_GW at 900 eV": -6.927}}, {"distance_Å": 2.0, "all_electrons_eV": -7.193, "VASP_eV": {"Ti and Re at 400 eV": -7.534, "Ti_pv and Re_pv at 400 eV": -6.979, "Ti_sv_GW and Re_sv_GW at 900 eV": -7.179}}, {"distance_Å": 2.2, "all_electrons_eV": -6.344, "VASP_eV": {"Ti and Re at 400 eV": -6.494, "Ti_pv and Re_pv at 400 eV": -6.258, "Ti_sv_GW and Re_sv_GW at 900 eV": -6.329}}]}, "notes_on_the_results": {"doubts": ["CCSD(T) isn't given at 1.6 Å, where its two bases seem to have ended in unlike determinants.", "At 1.8, 2 Å a coupled-cluster amplitude is over 0.25, so one determinant describes the pair poorly, and MP2 and CCSD(T) are less sure there.", "At 1.3, 1.4, 1.5, 1.8, 2 Å MP2 is over 1.5 eV and over 10% from CCSD(T), so its second order isn't enough there."]}, "run_times": ["a free atom's levels in PySCF, in r²SCAN and then Hartree–Fock, to choose its frozen core, 2 runs (1 atoms): 5 to 19 s each on 16 vCPUs (AMD EPYC).", "all-electron runs of a free atom in PySCF: a search of its configurations in r²SCAN, and then LDA, PBE0, ωB97M-V, Hartree–Fock, MP2 and CCSD(T), 2 runs (1 atoms): 132 to 135 s each on 16 vCPUs (AMD EPYC).", "all-electron runs of the pair at each distance in PySCF: a search of its configurations in r²SCAN, and then LDA, PBE0, ωB97M-V, Hartree–Fock, MP2 and CCSD(T) (2 atoms): 17,025 s on 32 vCPUs (AMD EPYC).", "a search of the pair's configurations, in all-electron Hartree–Fock in PySCF (2 atoms): 4,816 s on 16 vCPUs (AMD EPYC).", "all-electron runs of a free atom in PySCF, from each high-spin filling of its s and d orbitals: r²SCAN, LDA, PBE0, ωB97M-V, Hartree–Fock, MP2 and CCSD(T), 2 runs (1 atoms): 83 to 314 s each on 16 vCPUs (Intel Xeon).", "all-electron r²SCAN single points without spin in PySCF, of the pair and its atoms (2 atoms): 308 s on 16 vCPUs (AMD EPYC)."]}